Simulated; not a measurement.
{"material": "amorphous Si₃₄Nb₃₃Ta₂₈Pb₅ oxide", "nominal_atomic_percent": {"Nb": 10.14, "O": 69.28, "Pb": 1.54, "Si": 10.45, "Ta": 8.6}, "how_its_cells_were_made": "The learned potential PET-MAD-S 1.6 cooled 6 melts of about 98 atoms (starting temperature 3900 to 4500 K) at 87 to 98 K/ps, with its pressure corrected to DFT's, to 45% of their starting temperature, and then to 300 K in a few ps. VASP, in r²SCAN+rVV10 without spin, then relaxed each glass's atoms and volume at 0 K. Springs kept the hot anions from pairing. So fast a quench leaves more disorder than a real glass has, and the composition may really crystallise or unmix.", "cell": "Number 6 of 6. One cell's values scatter about the glass's.", "atoms_in_the_cell": {"Nb": 10, "O": 68, "Pb": 1, "Si": 11, "Ta": 8}, "structure": {"method": "A learned potential's quench, last relaxed in r²SCAN+rVV10 by our DFT code.", "cubic_cell_side_angstrom": 11.553, "positions_angstrom": {"Nb": [[0.48, 11.16, 8.51], [8.84, 0.64, 7.29], [1.96, 8.91, 10.63], [6.01, 2.5, 10.33], [9.16, 8.64, 8.42], [8.2, 3.78, 7.52], [7.45, 1.78, 1.65], [5.57, 6.16, 6.25], [4.4, 1.02, 2.43], [10.48, 8.11, 1.0]], "O": [[10.7, 0.5, 6.87], [6.24, 1.55, 3.01], [1.14, 3.13, 2.72], [11.48, 8.26, 2.63], [8.02, 2.26, 10.84], [10.95, 7.13, 5.39], [11.48, 1.14, 9.42], [3.68, 2.49, 3.78], [1.87, 7.38, 9.49], [1.7, 6.44, 7.05], [5.72, 2.08, 0.59], [8.99, 1.52, 2.74], [10.56, 3.64, 10.82], [3.93, 9.44, 5.63], [1.35, 1.25, 5.19], [5.61, 0.8, 9.74], [0.51, 9.1, 0.1], [4.96, 5.15, 7.81], [9.43, 9.5, 0.05], [6.25, 6.89, 4.63], [3.61, 4.92, 1.03], [1.93, 9.64, 3.99], [6.94, 5.95, 2.08], [0.03, 5.58, 9.05], [5.08, 7.2, 0.78], [6.45, 9.86, 5.61], [10.83, 0.59, 4.32], [4.33, 6.02, 10.2], [7.98, 1.97, 6.41], [8.92, 4.86, 8.88], [7.29, 5.14, 6.46], [10.71, 9.82, 8.63], [7.89, 3.62, 1.59], [8.77, 7.41, 7.09], [6.09, 4.76, 11.54], [8.5, 8.52, 4.57], [10.1, 0.58, 0.0], [5.47, 7.83, 7.07], [1.83, 7.06, 4.55], [5.79, 9.73, 10.96], [8.39, 11.19, 4.47], [4.43, 3.39, 9.8], [1.33, 11.11, 6.89], [5.2, 10.21, 7.94], [1.76, 4.42, 5.3], [4.19, 8.91, 2.96], [7.51, 9.06, 9.06], [4.94, 11.0, 1.52], [9.8, 4.48, 6.39], [7.75, 11.54, 0.85], [9.66, 7.39, 9.66], [9.06, 7.53, 1.96], [11.36, 9.96, 5.31], [8.72, 10.18, 6.78], [3.1, 1.56, 1.3], [11.03, 6.53, 0.17], [7.97, 0.04, 8.87], [3.33, 9.05, 0.22], [6.84, 3.23, 8.65], [3.89, 5.85, 5.51], [8.59, 5.54, 11.5], [2.5, 4.8, 8.86], [8.73, 5.91, 4.06], [6.75, 8.78, 2.25], [1.91, 10.46, 9.54], [3.83, 11.41, 3.84], [9.86, 10.69, 2.27], [9.38, 2.22, 8.44]], "Pb": [[2.02, 3.42, 0.62]], "Si": [[3.51, 9.85, 4.1], [4.71, 5.73, 0.22], [9.56, 0.21, 3.48], [2.26, 5.92, 5.6], [4.09, 4.85, 9.12], [7.43, 4.99, 0.9], [9.26, 10.95, 0.76], [5.24, 9.36, 6.54], [1.5, 6.05, 8.61], [0.23, 0.05, 5.58], [8.04, 9.86, 5.31]], "Ta": [[6.31, 10.57, 9.44], [9.41, 6.15, 5.73], [9.88, 2.01, 10.31], [10.07, 5.54, 10.28], [0.5, 8.44, 4.37], [5.11, 9.08, 1.29], [7.54, 7.33, 3.22], [1.96, 2.8, 4.28]]}}, "density": {"method": "The volume that VASP's r²SCAN+rVV10 gave after the learned potential's quench.", "known_error": "It was 4% from the measured density (root mean square) in 45 oxide glasses and dense films.", "g_per_cm3": 4.29}, "thermal_conductivity": {"method": "Calculated by the harmonic theory of Allen and Feldman, in r²SCAN+rVV10 without spin, by our plane-wave PAW DFT code. That relaxed the cell's atoms again at its volume, to 0.003 eV/Å, and found its force constants by perturbation theory, at 500 eV and Γ. They were interpolated to 4×4×4 wavevectors, with the long-ranged forces of the Born charges. A mode's diffusivity sums its couplings to the others by the heat flux, and we gave that sum's delta function a Gaussian's standard deviation of 1.2 meV, which is four spacings of the lower half of the modes. The modes have Bose–Einstein statistics, and the structure is frozen at every temperature. Anharmonicity, the long free paths of sound waves, any electrons' heat and a film's interfaces are left out.", "known_error": "It usually reads low, and it failed its check on films. For about 55 bulk oxide glasses at room temperature, it gave a median 0.8 of the measured value, and 0.65 to 1.1 for eight in ten. About a quarter of those were measured as diffusivities, which we multiplied by our own heat capacities. For 19 oxide and nitride films the median was 0.8 too, but that range was 0.5 to 1.6, and it predicted the changes between one laboratory's films no better than assuming none. In–Zn and In–Ga–Zn oxides read 0.45 to 0.75, and no oxide of Hf or Zr could be checked. Other temperatures are nearly unchecked, and the cold values can be much lower still, as Si₃N₄'s was at 100 K.", "cautions": ["Some of these results are doubtful; see the notes after them."], "at_300_k_w_per_m_k": 0.634, "along_x_y_and_z_at_300_k_w_per_m_k": [0.597, 0.637, 0.666], "by_temperature_w_per_m_k": {"100 K": 0.36, "150 K": 0.466, "200 K": 0.538, "250 K": 0.592, "300 K": 0.634, "400 K": 0.692, "500 K": 0.729, "600 K": 0.753}, "notes_on_the_results": {"cautions": ["In this cell, some interpolated modes away from Γ are imaginary, and are left out."]}}, "dielectric_response": {"method": "Perturbation theory in r²SCAN+rVV10 by our DFT code, on a shifted 2×2×2 mesh, with the ions' part from the harmonic modes at Γ. One soft mode can dominate that part in a cell.", "known_error": "These weren't themselves checked against measurements. In 356 oxide cells both constants were a median 2% above those of a method in VASP, whose static constant erred by about 25% against measured oxides. That one was 1.6 to 1.8 times too high for five of nine films with much La or Zr, and only 0.4 to 0.6 of the four highest measured constants, those of Nb₂O₅, SrTa₂O₆, LaLuO₃ and a bismuth borate.", "electronic_dielectric_constant": 3.35, "static_dielectric_constant": 13.3, "mean_born_charges_e": {"Nb": 5.55, "O": -2.19, "Pb": 2.71, "Si": 3.85, "Ta": 6.08}}, "run_times": ["r²SCAN+rVV10 relaxation, perturbation theory with a field and Allen–Feldman sums in our DFT code (98 atoms): 538 s on 16 vCPUs (AMD EPYC)."]}